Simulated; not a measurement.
{"formula": "RbNa2B6O10Br", "space_group": "Pnma", "property": "relaxed structure and formation energy", "method": {"name": "r²SCAN", "program": "dft", "known_error": "On oxides and halides in our tests, it missed measured formation enthalpies by 0.07 eV per atom and volumes by 1% on average. Its competing phases and elements may have used any of our builds. Put on one zero, their energies agreed within 0.13 meV per atom in nine of ten, but about one magnetic run in fifty ended in another state."}, "notes": ["A learned potential took the relaxation's first steps, and DFT finished it. No distortion of lower symmetry was looked for, except any that an order of spins or orbitals brings, so the crystal may be unstable against one.", "The hull is built from a list of measured and predicted phases of these elements, in the same method. Most of those were relaxed by a learned potential and then loosely by DFT, which in a few left the potential's cell as it was.", "A label such as Na1 counts that element's sites, in the structure's order.", "Our list of phases has no other structure of this formula, so none was compared.", "The gap in r²SCAN is typically 20 to 30% too narrow, by our tests."], "structure": {"cell": {"a": 12.754, "b": 9.521, "c": 8.488}, "sites": [["Rb", "4a", 0, 0, 0], ["Na", "4b", 0, 0, 0.5], ["Na", "4c", 0.2018, 0.25, 0.248], ["B", "4c", 0.17, 0.25, 0.6089], ["B", "4c", 0.4744, 0.25, 0.8021], ["B", "8d", 0.1926, 0.6134, 0.2808], ["B", "8d", 0.235, 0.0116, 0.5333], ["O", "4c", 0.0804, 0.25, 0.7106], ["O", "4c", 0.2692, 0.25, 0.7067], ["O", "8d", 0.0785, 0.6252, 0.3017], ["O", "8d", 0.1719, 0.126, 0.5051], ["O", "8d", 0.2089, 0.4992, 0.1699], ["O", "8d", 0.2468, 0.5932, 0.4274], ["Br", "4c", 0.444, 0.25, 0.2275]], "relaxed_in": "r²SCAN", "before_relaxation": {"source": "a measured one from the Crystallography Open Database", "space_group": "Pnma", "cell": {"a": 12.769, "b": 9.611, "c": 8.39}, "sites": [["Rb", "4a", 0, 0, 0], ["Na", "4b", 0, 0, 0.5], ["Na", "4c", 0.2048, 0.25, 0.2325], ["B", "4c", 0.1712, 0.25, 0.6116], ["B", "4c", 0.4758, 0.25, 0.8015], ["B", "8d", 0.1901, 0.6145, 0.2838], ["B", "8d", 0.2331, 0.0125, 0.538], ["O", "4c", 0.081, 0.25, 0.7139], ["O", "4c", 0.2703, 0.25, 0.711], ["O", "8d", 0.0758, 0.6272, 0.3023], ["O", "8d", 0.1735, 0.1273, 0.5066], ["O", "8d", 0.2076, 0.5019, 0.1736], ["O", "8d", 0.2425, 0.595, 0.4351], ["Br", "4c", 0.4468, 0.25, 0.2378]]}}, "values": {"formation_energy_eV_per_atom": -2.505, "energy_above_hull_meV_per_atom": 0, "cohesive_energy_eV_per_atom": 5.99, "band_gap_eV": 5.67, "gap_is_direct": true, "least_direct_gap_eV": 5.67, "density_g_per_cm3": 2.81, "volume_Å3_per_atom": 12.88, "magnetic_order": "none", "dimensions_of_bonding": 3, "is_polar": false, "nearest_neighbours_Å": {"B–O": 1.35, "Na–O": 2.29, "Rb–O": 3.0, "Na–Br": 3.09}, "neighbours": {"Rb": "8 O (4 at 3.00 to 3.03 and 4 at 3.41 to 3.57 Å) and 2 Br at 3.40 Å [2 more O at 4.17 Å]", "Na1": "4 O (2 at 2.29 and 2 at 2.50 Å) and 2 Br at 3.15 Å [NaO₄Br₂ octahedron, angles 81 to 99°; 2 more O at 3.15 Å]", "Na2": "6 O (2 at 2.47, 2 at 2.51 and 2 at 3.17 Å) and 2 Br at 3.09 and 3.29 Å [distorted NaO₆Br₂ hexagonal bipyramid; 2 more O at 3.65 Å]", "B1 and B3": "4 O at 1.43 to 1.52 Å", "B2 and B4": "3 O at 1.35 to 1.37 Å", "O1": "2 B at 1.36 and 1.43 Å (138° apart) and 2 Rb at 3.57 Å", "O2": "3 B (1 at 1.51 and 2 at 1.52 Å)", "O3 and O5": "2 B at 1.37 to 1.47 Å (124° apart), 1 Na at 2.29 to 2.47 Å and 1 Rb at 3.00 to 3.03 Å", "O4": "2 B at 1.37 and 1.47 Å (123° apart) and 2 Na at 2.50 and 2.51 Å", "O6": "2 B at 1.35 and 1.44 Å (128° apart), 2 Na at 3.17 and 3.33 Å and 1 Rb at 3.41 Å", "Br": "4 Na (1 at 3.09, 2 at 3.15 and 1 at 3.29 Å) and 2 Rb at 3.40 Å"}, "shortest_distances_of_other_pairs_Å": {"Na–B": 2.93, "Rb–B": 3.39}, "lowest_mixture_of_other_formulas": [{"formula": "Na3B6O10Br", "space_group": "Pnma", "share_of_atoms": 0.476, "formation_energy_eV_per_atom": -2.487, "structure_is_from": "the Materials Project"}, {"formula": "Rb5B19O31", "space_group": "C2/c", "share_of_atoms": 0.262, "formation_energy_eV_per_atom": -2.592, "structure_is_from": "the Materials Project"}, {"formula": "Na3B7O12", "space_group": "P-1", "share_of_atoms": 0.209, "formation_energy_eV_per_atom": -2.548, "structure_is_from": "the Materials Project"}, {"formula": "RbBr", "space_group": "Fm-3m", "share_of_atoms": 0.052, "formation_energy_eV_per_atom": -1.989, "structure_is_from": "the Materials Project"}], "energy_above_that_mixture_meV_per_atom": -3}, "measured": ["Measured at an unlisted temperature: a = 12.769 Å, b = 9.611 Å and c = 8.390 Å (Bai et al., Inorganic Chemistry, 2014; COD 4341160). The relaxed volume is 0.1% larger. In the measured cell, the relaxed fractional coordinates put every atom within 0.14 Å of its measured place.", "Measured: volume 12.87 Å³/atom (296 K, diffraction)."], "notes_on_the_results": {"notes": ["Through its 4 O and 2 Br, Na1 shares edges with 2 Na, and corners with 4 Na (Na–Br–Na 98 to 105°) and 8 B. Through its 6 O and 2 Br, Na2 shares edges with 2 Na and 3 B, and corners with 4 Na and 6 B. Through its 3 to 4 O, each B shares an edge with 0 to 1 Na, and corners with 2 to 3 Na and 3 to 5 B (B–O–B 117 to 138°). That count leaves out Rb.", "The formation energy is relative to bcc Rb, bcc Na, α-rhombohedral B, O₂ molecules and solid Br₂.", "The relaxed crystal is itself among the listed phases, one from the Materials Project, and the Materials Project or the COD lists a sample in its space group.", "No moments survive from a start with parallel spins.", "The band gap is direct, at Γ."]}, "run_times": {"relaxation_and_ground_state": ["The learned potential PET-MAD, first guess at the structure, which DFT may not use (80 atoms): 22 s on 4 vCPUs (AMD EPYC).", "r²SCAN single point, 2 runs (80 atoms): 11 s (36 k-points) and 13 s (12 k-points, spin-polarised) on 16 vCPUs (AMD EPYC).", "r²SCAN relaxation (80 atoms, 12 k-points, 7 steps): 15 s on 16 vCPUs (AMD EPYC).", "r²SCAN single point with band energies, 2 runs (80 atoms, 12 k-points): 26 s (bands at 47 k-points) and 26 s (bands at 4 k-points) on 16 vCPUs.", "Together these used 26 vCPU-minutes."]}}